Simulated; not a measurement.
{"formula": "GaGeF5", "space_group": "Immm", "property": "relaxed structure and formation energy", "method": {"name": "r²SCAN", "program": "dft", "known_error": "On oxides and halides in our tests, it missed measured formation enthalpies by 0.07 eV per atom and volumes by 1% on average. Its competing phases and elements may have used one too. Put on one zero, their energies agreed within 0.13 meV per atom in nine of ten, but about one magnetic run in fifty ended in another state."}, "notes": ["A learned potential took the relaxation's first steps, and DFT finished it. No distortion of lower symmetry was looked for, except any that an order of spins or orbitals brings, so the crystal may be unstable against one.", "The hull is built from a list of measured and predicted phases of these elements, in the same method. Most of those were relaxed by a learned potential and then loosely by DFT, which in a few left the potential's cell as it was.", "A label such as F1 counts that element's sites, in the structure's order.", "The formation energy is relative to α-Ga, diamond Ge and F₂ molecules.", "Our list of phases has no other structure of this formula, so none was compared.", "The gap of a halide in r²SCAN is typically 25 to 35% too narrow, by our tests."], "structure": {"cell": {"a": 3.815, "b": 6.523, "c": 7.962}, "sites": [["Ga", "2a", 0, 0, 0], ["Ge", "2c", 0.5, 0.5, 0], ["F", "2b", 0, 0.5, 0.5], ["F", "4g", 0, 0.2915, 0], ["F", "4i", 0, 0, 0.2342]], "relaxed_in": "r²SCAN", "before_relaxation": {"source": "a calculated one from the Alexandria database", "space_group": "Immm", "cell": {"a": 3.863, "b": 6.636, "c": 8.054}, "sites": [["Ga", "2a", 0, 0, 0], ["Ge", "2c", 0.5, 0.5, 0], ["F", "2b", 0, 0.5, 0.5], ["F", "4g", 0, 0.292, 0], ["F", "4i", 0, 0, 0.2351]]}}, "values": {"formation_energy_eV_per_atom": -2.477, "energy_above_hull_meV_per_atom": 119, "cohesive_energy_eV_per_atom": 4.06, "band_gap_eV": 3.63, "gap_is_direct": false, "least_direct_gap_eV": 4.69, "density_g_per_cm3": 3.98, "volume_Å3_per_atom": 14.15, "magnetic_order": "none", "dimensions_of_bonding": 3, "is_polar": false, "nearest_neighbours_Å": {"Ga–F": 1.86, "Ge–F": 2.12}, "neighbours": {"Ga": "6 F (2 at 1.86, 2 at 1.90 and 2 at 1.91 Å) [GaF₆ octahedron]", "Ge": "6 F (2 at 2.12 and 4 at 2.34 Å)", "F1": "2 Ga at 1.91 Å (180° apart)", "F2": "1 Ga at 1.90 Å and 2 Ge at 2.34 Å", "F3": "1 Ga at 1.86 Å and 1 Ge at 2.12 Å (Ga–F–Ge 180°)"}, "shortest_distances_of_other_pairs_Å": {"Ga–Ge": 3.78, "Ga–Ga": 3.81, "Ge–Ge": 3.81}, "lowest_mixture_of_other_formulas": [{"formula": "GaF3", "space_group": "R-3c", "share_of_atoms": 0.571, "formation_energy_eV_per_atom": -2.903, "structure_is_from": "the Materials Project"}, {"formula": "Ge5F12", "space_group": "P2_1/c", "share_of_atoms": 0.405, "formation_energy_eV_per_atom": -2.316, "structure_is_from": "the Materials Project"}, {"formula": "Ge", "share_of_atoms": 0.024}], "energy_above_that_mixture_meV_per_atom": 119}, "notes_on_the_results": {"notes": ["Through its 6 F, Ga shares corners with 2 Ga (Ga–F–Ga 180°) and 6 Ge. Through its 6 F, Ge shares edges with 2 Ge, and corners with 6 Ga.", "No moments survive from a start with parallel spins.", "The band gap is indirect, from the zone-boundary point k = (0.5, 0.5, 0) to the zone-boundary point k = (0, 0.5, 0.5). The least direct gap lies at a point near k = (0, 0.65, 0). Here k is in the reciprocal axes of the conventional cell."]}, "run_times": {"relaxation_and_ground_state": ["The learned potential PET-MAD, first guess at the structure, which DFT may not use (7 atoms): 15 s on 4 vCPUs (AMD EPYC).", "r²SCAN single point (7 atoms, 96 k-points, spin-polarised): 9 s on 4 vCPUs (AMD EPYC).", "r²SCAN relaxation, 2 runs (7 atoms): 10 s (96 k-points, 6 steps) and 12 s (360 k-points, 2 steps) on 4 vCPUs (AMD EPYC).", "r²SCAN single point with band energies, 3 runs (7 atoms, 96 k-points): from 7 s (bands at 37 k-points) to 11 s (bands at 116 k-points) on 4 vCPUs (AMD EPYC), summing to 25 s.", "Together these used 4.7 vCPU-minutes."]}}